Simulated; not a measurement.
{"formula": "CuTaN2", "space_group": "R-3m", "property": "electric field gradients and quadrupole couplings", "method": {"name": "r²SCAN", "program": "dft", "known_error": "In our tests on 74 crystals, 83 quadrupole couplings of various elements lay typically 10% from the measured ones, and within 25% four times in five, though small ones can be far off."}, "notes": ["The gradients are for atoms at rest. Vzz is the tensor's principal value of largest size. A coupling is the size of eQVzz/h, for the isotope's tabulated quadrupole moment Q (Stone, IAEA, INDC(NDS)-0833, 2021).", "Spin–orbit coupling is left out, which can move the gradients at and beside Ta. In our tests it moved some heavy elements' by next to nothing, and Bi's in Bi₂Se₃ by over half."], "structure": {"cell": {"a": 3.139, "c": 17.389}, "sites": [["Cu", "3a", 0, 0, 0], ["Ta", "3b", 0, 0, 0.5], ["N", "6c", 0, 0, 0.1061]], "relaxed_in": "r²SCAN", "starting_structure": "a calculated one from the Materials Project"}, "values": {"sites": {"Cu": {"Vzz_1e21_V_per_m2": -10.2, "asymmetry": 0.0, "Vzz_axis": "along c (towards a neighbouring N)", "isotope": "63Cu", "quadrupole_coupling_size_MHz": 54.4, "highest_NQR_line_MHz": 27.2}, "Ta": {"Vzz_1e21_V_per_m2": 14.1, "asymmetry": 0.0, "isotope": "181Ta", "quadrupole_coupling_size_MHz": 1083, "highest_NQR_line_MHz": 232}, "N": {"Vzz_1e21_V_per_m2": 1.22, "asymmetry": 0.0, "isotope": "14N", "quadrupole_coupling_size_MHz": 0.601, "highest_NQR_line_MHz": 0.45}}}, "ground_state": {"method": "r²SCAN", "program": "dft", "energy_above_hull_meV_per_atom": 149, "magnetic_order": "none"}, "notes_on_the_results": {"notes": ["By Löwdin's projections, Cu's d orbitals hold 9.65 electrons, and dxy + dx²−y² − (dxz + dyz)/2 − dz² is +0.28, with z along the axis of Vzz. These counts move charge from anions to cations, so they compare only between sites with like neighbours, and to about 0.03 electron. A positive imbalance makes Vzz more positive, but uneven p orbitals, which aren't counted, often outweigh it.", "The remaining notes are on the crystal's structure and ground state.", "At its size, the gap in r²SCAN is typically 20 to 40% too narrow, by our tests, and can be under half the real one."]}, "run_times": {"this_property": ["r²SCAN single point with electric field gradients (4 atoms, 864 k-points): 4 s on 4 vCPUs (AMD EPYC).", "r²SCAN single point (4 atoms, 864 k-points): 3 s on 4 vCPUs (AMD EPYC).", "Together these used 28 vCPU-seconds."]}}